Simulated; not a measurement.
{"material": "amorphous Ni₆₁Al₂₅Nb₉Ta₅", "nominal_atomic_percent": {"Al": 25.0, "Nb": 9.0, "Ni": 61.0, "Ta": 5.0}, "how_its_cells_were_made": "The learned potential PET-MAD-S 1.6 cooled 6 melts of about 100 atoms (starting temperature 2000 to 2300 K) at 22 to 25 K/ps, with its pressure corrected to DFT's, to 45% of their starting temperature, and then to 300 K in a few ps. VASP, in r²SCAN at one k-point, without spin, then relaxed each glass's atoms and volume at 0 K. So fast a quench leaves more disorder than a real glass has, and the composition may really crystallise or unmix.", "cell": "Number 4 of 6. One cell's values scatter about the glass's.", "atoms_in_the_cell": {"Al": 26, "Nb": 9, "Ni": 63, "Ta": 5}, "structure": {"method": "A learned potential's quench, relaxed in r²SCAN by VASP.", "cubic_cell_side_angstrom": 10.853, "positions_angstrom": {"Al": [[8.89, 8.26, 3.51], [2.34, 2.97, 1.45], [0.68, 10.22, 6.08], [1.46, 2.73, 8.34], [1.17, 1.63, 4.41], [5.61, 4.23, 4.74], [6.09, 5.61, 8.7], [6.64, 6.63, 1.5], [5.2, 10.21, 8.38], [9.92, 4.04, 6.51], [7.26, 2.11, 2.99], [4.04, 7.97, 1.89], [7.91, 5.74, 6.44], [10.5, 9.73, 1.57], [6.23, 1.79, 8.14], [4.0, 10.63, 1.43], [1.51, 5.05, 10.49], [5.31, 7.69, 4.35], [6.79, 10.34, 4.5], [9.26, 0.09, 7.63], [1.31, 7.58, 2.43], [1.64, 5.47, 7.54], [3.61, 7.08, 6.52], [4.96, 2.31, 1.28], [10.28, 0.7, 10.38], [2.68, 7.83, 8.84]], "Nb": [[2.15, 9.95, 3.53], [4.4, 4.98, 0.61], [4.5, 0.53, 5.85], [6.36, 9.3, 0.06], [9.39, 8.94, 9.78], [8.99, 1.36, 4.98], [0.95, 5.76, 4.6], [7.54, 2.17, 0.08], [2.4, 0.68, 10.22]], "Ni": [[0.28, 4.38, 1.78], [7.98, 3.82, 4.81], [5.22, 0.8, 10.33], [0.41, 6.98, 9.01], [3.35, 5.13, 5.07], [4.61, 9.85, 3.69], [2.51, 7.13, 0.19], [8.95, 6.6, 8.4], [2.43, 5.55, 2.2], [1.04, 9.34, 9.7], [2.03, 9.36, 1.03], [5.66, 6.21, 6.28], [6.64, 8.78, 2.6], [0.23, 8.22, 4.59], [6.22, 0.26, 1.95], [7.47, 7.84, 5.34], [7.13, 4.74, 0.1], [4.68, 5.92, 3.08], [9.09, 9.68, 5.47], [8.25, 2.31, 7.06], [5.38, 9.01, 6.22], [10.12, 8.67, 7.44], [10.74, 1.83, 6.55], [7.54, 0.06, 9.29], [8.57, 8.16, 1.15], [7.05, 10.84, 6.76], [7.29, 7.2, 10.02], [9.8, 2.32, 8.78], [6.39, 2.0, 5.39], [3.49, 1.29, 3.2], [0.65, 0.39, 8.33], [10.45, 6.37, 6.67], [0.18, 7.7, 0.43], [3.85, 9.38, 10.21], [5.11, 7.8, 8.37], [4.9, 7.17, 10.58], [3.98, 3.71, 2.94], [3.86, 1.52, 8.31], [3.19, 3.18, 9.99], [1.82, 3.68, 3.64], [6.47, 3.91, 7.0], [1.42, 7.89, 6.78], [1.37, 0.77, 1.75], [10.31, 3.54, 4.1], [10.08, 6.57, 2.39], [1.55, 3.6, 6.05], [8.46, 10.63, 2.93], [3.61, 2.7, 5.09], [2.77, 10.09, 7.96], [2.87, 7.45, 4.17], [5.49, 3.44, 9.64], [9.32, 5.99, 4.59], [0.76, 2.65, 10.67], [3.63, 5.61, 9.06], [10.66, 10.63, 3.76], [7.03, 6.02, 3.81], [8.11, 4.13, 8.81], [2.25, 1.18, 6.53], [3.01, 9.35, 5.69], [6.23, 4.2, 2.3], [10.57, 4.6, 8.86], [8.41, 10.75, 0.69], [9.51, 3.55, 0.02]], "Ta": [[10.09, 1.91, 2.11], [8.68, 4.5, 2.38], [7.45, 8.5, 7.69], [9.4, 5.97, 10.75], [4.0, 3.85, 7.27]]}}, "density": {"method": "The volume that VASP's r²SCAN gave after the learned potential's quench.", "known_error": "Against 31 measured amorphous metals it was 3% high on average, and its root-mean-square error in a change was 9%.", "g_per_cm3": 7.98}, "resistivity": {"method": "Calculated by the Kubo–Greenwood formula, in r²SCAN without spin, by our plane-wave PAW DFT code, at 500 eV on a shifted 3×3×3 mesh. The formula's delta function is broadened to a half-width of 0.1 eV at 1/e of its height. The conductivity is averaged over the axes. The structure is VASP's relaxed one, with no thermal motion, so the temperature enters only by the Fermi function. Spin–orbit coupling, localisation beyond the cell, and a real sample's impurities, voids and surfaces are left out.", "known_error": "It narrowly missed our bar on 93 measured amorphous metals with under 40% of Mn, Fe and Co. It was about 10% low on average, and the root-mean-square error of the logarithm was 26% (32% among films), against 53% for one constant. By a split made afterwards, the 71 that are based on transition metals give 21% against 28%, with 83% of clearly different pairs in the right order, where our bar is 85%. All ten that measure over 300 µΩ cm came out at 0.4 to 0.7 of that. Only one of the 93 held nitrogen, and none was a boride or phosphide of an early transition metal.", "at_300_k_microohm_cm": 162.0, "at_other_broadenings_microohm_cm": {"0.05 eV": 163.0, "0.2 eV": 158.0, "0.4 eV": 154.0}, "notes_on_the_results": {"cautions": ["Among the checked alloys that were calculated at 100 to 200 µΩ cm, one constant did as well as this method (22%), so a small difference from another such alloy may not be real."]}}, "density_of_states": {"method": "Our sums over the same levels, in r²SCAN without spin, by our plane-wave PAW DFT code, each broadened by exp(−x²/s²) with s = 0.15 eV, and counting both spins.", "known_error": "It wasn't checked against measurements. A measured Sommerfeld coefficient is larger than the bare one, by the electrons' coupling to vibrations and spins.", "at_the_fermi_level_per_ev_and_atom": 0.61}, "run_times": ["r²SCAN ground state and Kubo–Greenwood sums in our DFT code (103 atoms): 223 s on 16 vCPUs (AMD EPYC)."]}